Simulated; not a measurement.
{"formula": "Ba3Au3O", "space_group": "C2/m", "property": "Mössbauer parameters", "of": {"nucleus": "197Au"}, "method": {"name": "r²SCAN", "program": "dft", "known_error": "Those of linear gold(I) were 11 to 38% too small, and those of square-planar gold(III) up to 1.9 mm/s off, most of all where the measured one is near zero."}, "notes": ["Spin–orbit coupling is left out, which can move the gradients at and beside Au. In our tests it moved some heavy elements' by next to nothing, and Bi's in Bi₂Se₃ by over half.", "Where the asymmetry is near 1, the signs and Vzz's axis say little.", "The line was fitted to shifts from −1.47 to +2.45 mm/s, so one outside that range may be further off."], "values": {"sites": {"Au1": {"isomer_shift_mm_per_s": null, "quadrupole_splitting_mm_per_s": 2.31, "Vzz_1e21_V_per_m2": 21.4, "asymmetry": 0.31, "Vzz_axis": "at 90° to its shortest bond (to Au)"}, "Au2": {"isomer_shift_mm_per_s": null, "quadrupole_splitting_mm_per_s": -1.23, "Vzz_1e21_V_per_m2": -11.4, "asymmetry": 0.28, "Vzz_axis": "at 66° to its shortest bond (to Ba)"}, "Au3": {"isomer_shift_mm_per_s": null, "quadrupole_splitting_mm_per_s": -1.98, "Vzz_1e21_V_per_m2": -16.5, "asymmetry": 0.92, "Vzz_axis": "at 31° to its shortest bond (to Au)"}}}, "structure": {"cell": {"a": 7.714, "b": 12.198, "c": 9.319, "beta": 103.5}, "sites": [["Ba", "4i", 0.1794, 0, 0.3895], ["Ba", "8j", 0.2039, 0.3371, 0.211], ["Au", "4g", 0, 0.1172, 0], ["Au", "4h", 0, 0.2836, 0.5], ["Au", "4i", 0.342, 0, 0.0854], ["O", "4i", 0.1549, 0, 0.6544]], "relaxed_in": "r²SCAN", "starting_structure": "a calculated one from the Alexandria database"}, "ground_state": {"method": "r²SCAN", "program": "dft", "energy_above_hull_meV_per_atom": 70, "magnetic_order": "none"}, "notes_on_the_results": {"notes": ["The parameters are for atoms at rest. Velocities are for the γ ray of 77.3 keV. The splitting has the sign of eQVzz, for the ground level's tabulated quadrupole moment Q of +547 mb (Stone, IAEA, INDC(NDS)-0833, 2021). A site's number counts its element's sites in the structure's order.", "At Au1 the isomer shift comes out as +6.55 mm/s.", "At Au2 the isomer shift comes out as +7.79 mm/s.", "At Au3 the isomer shift comes out as +6.71 mm/s.", "By Löwdin's projections in the DFT code, Au1's d orbitals hold 9.77 electrons, and dxy + dx²−y² − (dxz + dyz)/2 − dz² is 0.00, with z along the axis of Vzz; Au2's d orbitals hold 9.79 electrons, and dxy + dx²−y² − (dxz + dyz)/2 − dz² is 0.00, with z along the axis of Vzz; Au3's d orbitals hold 9.75 electrons, and dxy + dx²−y² − (dxz + dyz)/2 − dz² is +0.01, with z along the axis of Vzz. These counts move charge from anions to cations, so they compare only between sites with like neighbours, and to about 0.03 electron. A positive imbalance makes Vzz more positive, but uneven p orbitals, which aren't counted, often outweigh it.", "The isomer shift is against a source in Pt, from the density at the nucleus by a straight line that is fitted to the measured shifts of 12 sites. It misses those by nearly a fifth of their range, so the shift isn't given as a value."]}, "run_times": {"this_property": ["r²SCAN single point with electric field gradients (14 atoms, 486 k-points): 2.3 min on 16 vCPUs (Intel Xeon).", "r²SCAN single point with electric field gradients on a coarser k-mesh as a check (14 atoms, 245 k-points): 78 s on 4 vCPUs (Intel Xeon).", "r²SCAN single point (14 atoms, 245 k-points): 34 s on 16 vCPUs (AMD EPYC).", "Together these used 52 vCPU-minutes."]}}